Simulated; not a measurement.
{"reaction": "La(acac)3 + H2O → La(OH)(acac)2 + Hacac", "what": "Exchange of acac in tris(acetylacetonato)lanthanum with H2O, in the gas", "ligands": {"acac": "acetylacetonato", "OH": "hydroxo"}, "about": "Each species is calculated as one uncharged molecule in vacuum, in its lowest form found, whatever its form in a real solid, liquid or vapour. Molecules are chosen to fill series, and some have never been made.", "series": ["Exchange of acac in M(acac)3 with H2O, in the gas", "Exchange of X in LaX3 with H2O, in the gas"], "method": {"program": "The DFT code, in Gaussian basis sets, with all electrons and scalar relativity (X2C).", "structures": "Shapes, conformers and spins were searched with the learned potential OrbMol-v2. The lowest few of each spin were then relaxed in PBE0-D3(BJ), which also gave the harmonic vibrations. That used x2c-TZVPPall on C and H, and the energies' basis on other atoms.", "energies": "Single points on those structures, each with a search for lower electronic states, in x2c-TZVPPall (quadruple zeta from K on) with added diffuse functions, and with no counterpoise correction. Open shells are unrestricted, and so is a singlet where that lowers it. Each species has the spin that is lowest in ωB97M-V, which is the main method. ωB97M(2) is a double hybrid.", "thermal_terms": "An ideal gas at 1 bar, of rigid rotors with PBE0-D3(BJ)'s unscaled harmonic vibrations. The entropy of modes under about 100 cm⁻¹ is damped by Grimme's formula. Only one conformer counts, so entropies and free energies of floppy molecules are rough. All the methods share these terms, and the spin–orbit shift.", "charges_and_bond_orders": "Intrinsic charges and spin populations come from the DFT code's own form of intrinsic atomic orbitals, and bond orders are Wiberg–Mayer indices in similar orbitals.", "spin_orbit_coupling": "Its shift is that of self-consistent two-component PBE0, in a triple-zeta basis with spin–orbit core potentials on heavy atoms. A light degenerate radical has its first-order lowering instead, and a free F, Cl or Br atom has its hydride's shift plus that lowering (an atom's from the DFT code's built-in PBE atom)."}, "check_against_measurements": "This reaction counts as unchecked, as the check had too few cases like it. On 30 measured exchange enthalpies (nearly all the mean, per ligand, of replacing all of a centre's halides, methyls or hydrides with HF or water), ωB97M-V is off by a mean of 5 kJ/mol (11%), and passes the marks that were set beforehand.", "check_of_the_search": "Of 139 random reactions that were searched again, with 2.5 times the effort and other random starts, 0 of 263 species and 2 of 32 saddles came out over 4 kJ/mol lower. The largest fall in a barrier was 41 kJ/mol (13%). The reaction enthalpies moved by a mean of 0.1 kJ/mol (0.04%). That leaves out 1 whose repeat hadn't ended.", "products_less_reactants": {"enthalpy_at_298_K_kJ_per_mol": {"ωB97M-V": 83.2, "PBE0-D3(BJ)": 76.4, "r²SCAN-D4": 76.7, "ωB97M(2)": 85.3}, "agreement": "The 4 values agree on its sign. They span 9 kJ/mol, or 11% of ωB97M-V's.", "its_parts_kJ_per_mol": {"ωB97M-V electronic energy": 84.5, "spin–orbit shift": -0.2, "PBE0-D3(BJ) zero-point energy": 3.6, "heating to 298 K": -4.7}, "PBE0-D3(BJ)_entropy_at_298_K_J_per_mol_K": 51, "ωB97M-V_Gibbs_energy_at_1_bar_kJ_per_mol": {"298 K": 68, "500 K": 56, "700 K": 44}, "D3(BJ)_dispersion's_part_of_PBE0's_value_kJ_per_mol": 9.5}, "barrier": {"path": "One step, in the reactant's spin, in which one molecule of the co-reactant binds to the centre, and passes a hydrogen to the leaving ligand's donor atom. No other mechanism was searched, and one may be faster. Any complex of the two reactants isn't calculated here. Where a Lewis acid meets a base such as NH3 or H2O, the barrier from their complex can be higher by 100 kJ/mol or more.", "no_result": "In 32 tries the learned potential OrbMol-v2 found no saddle point that joins these reactants and products. That doesn't show that there is none."}, "species": [{"species": "La(acac)3", "name": "tris(acetylacetonato)lanthanum", "formula": "C15H21LaO6", "spin": "singlet", "starts_relaxed": {"by the learned potential": 32, "by DFT, until clearly higher": 2}, "in_PBE0-D3(BJ)": {"bonds_to_the_centre": [{"ligand": "acac", "count": 3, "binds": "by 2 of its 2 possible donor atoms", "distances_Å": {"La–O": [2.4, 2.4]}, "sum_of_those_bonds'_orders": 0.92, "ligand's_intrinsic_charge_e": -0.47}], "angles_degrees": {"O–La–O": [71, 92, 93, 112, 150]}, "centre's_charge_e": {"intrinsic": 1.4, "Bader": 2.33}, "dipole_moment_D": 0.02, "highest_filled_level_eV": -6.42, "orbital_gap_eV": 5.25, "zero_point_energy_kJ_per_mol": 881.1, "entropy_at_298_K_J_per_mol_K": 762, "strongest_harmonic_infrared_bands_[cm⁻¹,km/mol]": [[1450, 474], [1473, 271], [1508, 412], [1574, 1321], [1648, 2457]], "atoms_Å": "La 0.000 0.000 0.000; C -3.177 2.484 2.492; C -2.485 2.037 1.238; O -1.543 1.208 1.386; C -2.910 2.547 0.006; C -2.349 2.198 -1.229; C -2.890 2.824 -2.481; O -1.401 1.376 -1.380; H -3.589 1.609 2.999; H -2.440 2.925 3.167; H -3.972 3.202 2.302; H -3.724 3.257 0.007; H -3.707 3.516 -2.287; H -3.230 2.035 -3.154; H -2.080 3.350 -2.991; C 0.689 -3.243 -3.390; C 0.167 -2.744 -2.075; O 0.434 -1.543 -1.787; C -0.568 -3.613 -1.259; C -1.113 -3.258 -0.019; C -1.875 -4.286 0.765; O -1.016 -2.114 0.507; H 0.437 -4.286 -3.576; H 1.774 -3.120 -3.412; H 0.282 -2.622 -4.190; H -0.725 -4.622 -1.609; H -2.884 -3.914 0.953; H -1.931 -5.248 0.258; H -1.396 -4.414 1.738; C 3.307 -0.247 3.386; C 2.742 0.201 2.071; O 1.587 -0.222 1.786; C 3.506 1.042 1.252; C 3.081 1.534 0.012; C 3.999 2.421 -0.776; O 1.959 1.287 -0.512; H 4.308 0.139 3.570; H 2.639 0.078 4.187; H 3.326 -1.339 3.412; H 4.487 1.330 1.600; H 4.190 1.958 -1.747; H 4.945 2.606 -0.270; H 3.497 3.371 -0.970"}}, {"species": "H2O", "name": "water", "formula": "H2O", "smiles": "O", "spin": "singlet"}, {"species": "La(OH)(acac)2", "name": "bis(acetylacetonato)(hydroxo)lanthanum", "formula": "C10H15LaO5", "spin": "singlet", "starts_relaxed": {"by the learned potential": 32, "by DFT, until clearly higher": 1}, "in_PBE0-D3(BJ)": {"bonds_to_the_centre": [{"ligand": "OH", "count": 1, "distances_Å": {"La–O": 2.136}, "bond_order": 1.04, "relaxed_force_constant_N_per_m": 247, "ligand's_intrinsic_charge_e": -0.43}, {"ligand": "acac", "count": 2, "binds": "by 2 of its 2 possible donor atoms", "distances_Å": {"La–O": [2.4, 2.4]}, "sum_of_those_bonds'_orders": 0.91, "ligand's_intrinsic_charge_e": -0.48}], "angles_degrees": {"O–La–O": [71, 91, 92, 112, 113, 135]}, "centre's_charge_e": {"intrinsic": 1.38, "Bader": 2.29}, "dipole_moment_D": 2.03, "highest_filled_level_eV": -6.59, "orbital_gap_eV": 5.22, "zero_point_energy_kJ_per_mol": 618.5, "entropy_at_298_K_J_per_mol_K": 635, "strongest_harmonic_infrared_bands_[cm⁻¹,km/mol]": [[1447, 463], [1504, 324], [1572, 902], [1646, 1258], [1667, 284]], "atoms_Å": "La 0.000 0.000 0.000; O -1.704 1.072 -0.713; H -2.462 1.555 -1.030; C 1.707 -3.157 -3.095; C 0.977 -2.720 -1.859; O 0.912 -1.474 -1.660; C 0.421 -3.693 -1.018; C -0.298 -3.420 0.152; C -0.858 -4.563 0.947; O -0.524 -2.262 0.606; H 1.742 -4.239 -3.205; H 1.218 -2.718 -3.967; H 2.723 -2.759 -3.066; H 0.545 -4.728 -1.299; H -1.941 -4.449 1.016; H -0.622 -5.533 0.514; H -0.466 -4.513 1.965; C 1.353 1.244 4.369; C 1.463 1.191 2.873; O 0.550 0.560 2.268; C 2.541 1.830 2.248; C 2.749 1.874 0.864; C 3.939 2.614 0.329; O 1.997 1.331 0.005; H 0.408 1.721 4.636; H 1.316 0.225 4.758; H 2.175 1.783 4.834; H 3.257 2.336 2.878; H 3.594 3.403 -0.343; H 4.543 1.929 -0.270; H 4.554 3.049 1.114"}}, {"species": "Hacac", "name": "acetylacetone (enol)", "formula": "C5H8O2", "smiles": "CC(=O)/C=C(/C)O", "spin": "singlet"}], "run_times": ["search over shapes, conformers and spins, with the learned potential OrbMol-v2, 4 runs (3 to 43 atoms): 13 to 350 s each on 4 vCPUs (AMD EPYC).", "PBE0-D3(BJ) relaxations and vibrations, in the DFT code (43 atoms): 1,032 s on 32 vCPUs (AMD EPYC).", "single points in four functionals, with PBE0's charges and bond orders, in the DFT code (43 atoms): 353 s on 32 vCPUs (AMD EPYC).", "PBE0-D3(BJ) relaxations and vibrations, in the DFT code, 2 runs (3 to 15 atoms): 7 to 47 s each on 4 vCPUs (AMD EPYC).", "single points in four functionals, with PBE0's charges and bond orders, in the DFT code, 2 runs (3 to 15 atoms): 13 to 66 s each on 4 vCPUs (AMD EPYC).", "PBE0-D3(BJ) relaxations and vibrations, in the DFT code (31 atoms): 612 s on 16 vCPUs (AMD EPYC).", "single points in four functionals, with PBE0's charges and bond orders, in the DFT code (31 atoms): 274 s on 16 vCPUs (AMD EPYC).", "PBE0 single points without and with spin–orbit coupling, in the DFT code, 2 runs (31 to 43 atoms): 39 to 57 s each on 16 vCPUs (AMD EPYC).", "PBE0 single points without and with spin–orbit coupling, in the DFT code, 2 runs (3 to 15 atoms): 3 to 7 s each on 4 vCPUs (AMD EPYC).", "search for the saddle point, with the learned potential OrbMol-v2 (46 atoms): 1,045 s on 4 vCPUs (Intel Xeon)."]}